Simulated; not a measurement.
{"formula": "SrPdSi", "space_group": "P2_1/c", "property": "plasma frequency and Fermi velocity", "method": {"name": "r²SCAN", "program": "The DFT code and BoltzTraP2 26.3.1", "known_error": "In our tests on 28 metals, its plasma frequencies missed the measured ones by 13% in the median and were mostly too high, most of all in the magnets Fe and FeSn, at 1.7 and 2.6 times the measured."}, "notes": ["BoltzTraP2 interpolated the bands from 220 irreducible k-points. The sums over the Fermi surface are at 300 K, without spin–orbit coupling. The plasma frequency is Drude's, unscreened. All electrons are taken to have one mean free path λ, which isn't calculated. Correlations that make electrons heavier are left out."], "structure": {"cell": {"a": 6.338, "b": 6.335, "c": 7.809, "beta": 118.25}, "sites": [["Sr", "4e", 0.1938, 0.1384, 0.3812], ["Pd", "4e", 0.3898, 0.6036, 0.3162], ["Si", "4e", 0.2773, 0.6409, 0.5683]], "relaxed_in": "r²SCAN", "starting_structure": "a calculated one from the Alexandria database"}, "values": {"plasma_frequency_eV": 2.53, "rms_fermi_velocity_1e5_m_per_s": 4.68, "resistivity_times_mean_free_path_1e-16_ohm_m2": 37.2, "lowest_plasma_frequency_eV": 2.24, "highest_plasma_frequency_eV": 2.78, "resistivity_times_mean_free_path_along_best_axis_1e-16_ohm_m2": 32.6, "resistivity_times_mean_free_path_along_worst_axis_1e-16_ohm_m2": 46.3}, "ground_state": {"method": "r²SCAN", "program": "dft", "energy_above_hull_meV_per_atom": 32, "magnetic_order": "none"}, "notes_on_the_results": {"notes": ["The plasma frequency is 2.78 eV at 20° from c, 2.55 along b and 2.24 at 20° from the normal to the bc plane, with a root mean square of 2.53. On their own k-mesh, these sums have 0.26 states per eV and atom at the Fermi level.", "The resistivity times λ is 32.6 × 10⁻¹⁶ Ω m² at 6° from [10−1], 35.3 along b and 46.3 at 19° from [101], with a harmonic mean of 37.2.", "The remaining notes are on the crystal's structure and ground state.", "The crystal lies 32 meV per atom above another structure of this formula, one from the Materials Project in space group P2_13."]}, "run_times": {"this_property": ["r²SCAN single point with band energies, 3 runs (12 atoms, 160 k-points): from 9 s (bands at 90 k-points) to 20 s (bands at 320 k-points) on 16 vCPUs (AMD EPYC), summing to 42 s.", "BoltzTraP2, band interpolation and Boltzmann transport, 2 runs (12 atoms, 5 bands): 2 s (90 irreducible k-points) and 3 s (220 irreducible k-points) on 4 vCPUs (AMD EPYC).", "Together these used 12 vCPU-minutes."]}}